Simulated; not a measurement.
{"formula": "Ca2InSbP", "space_group": "P2_1/m", "property": "band gap", "method": {"name": "HSE06, without phonons or spin–orbit coupling, but for the values that name the coupling", "program": "dft", "known_error": "In our tests HSE06 closed several narrow gaps, of up to 0.3 eV, and an optical one of 0.75 eV. A zero can also be false where the real crystal has a lower symmetry."}, "caution": "The crystal's structure or ground state is in some doubt; see the notes after the results.", "structure": {"cell": {"a": 8.214, "b": 4.296, "c": 8.736, "beta": 121.52}, "sites": [["Ca", "2e", 0.1347, 0.25, 0.433], ["Ca", "2e", 0.2844, 0.25, 0.9443], ["In", "2e", 0.4717, 0.25, 0.3729], ["Sb", "2e", 0.842, 0.25, 0.8542], ["P", "2e", 0.724, 0.25, 0.283]], "relaxed_in": "r²SCAN+rVV10", "starting_structure": "a calculated one from the Alexandria database"}, "values": {"band_gap_eV": 0.0, "band_gap_with_spin_orbit_eV": 0.0}, "ground_state": {"method": "r²SCAN+rVV10", "program": "dft", "energy_above_hull_meV_per_atom": 86, "band_gap_eV": 0.0, "band_gap_with_spin_orbit_eV": 0.0, "magnetic_order": "none"}, "notes_on_the_results": {"notes": ["When HSE06 is made self-consistent with spin–orbit coupling, there is still no gap.", "The remaining notes are on the crystal's structure and ground state.", "The crystal's relaxation moved far from the starting structure."]}, "run_times": {"this_property": ["HSE06 single point with band energies (10 atoms, 60 k-points, bands at 8 k-points): 44 s on 16 vCPUs (Intel Xeon).", "r²SCAN+SOC single point with band energies (10 atoms, 112 k-points, with a search for the band edges over many further k-points): 30 s on 16 vCPUs (Intel Xeon).", "HSE06+SOC single point with band energies (10 atoms, 60 k-points, bands at 3 k-points): 4.0 min on 32 vCPUs (Intel Xeon).", "r²SCAN single point (10 atoms, 32 k-points): 10 s on 4 vCPUs (Intel Xeon).", "r²SCAN single point (10 atoms, 336 k-points): 15 s on 16 vCPUs (Intel Xeon).", "r²SCAN single point with band energies (10 atoms, 168 k-points, bands at 249 k-points): 32 s on 16 vCPUs (Intel Xeon).", "Together these used 2.7 vCPU-hours."]}}